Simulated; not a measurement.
{"material": "A free film of monoclinic (P2₁/c) Hf0.5Zr0.5O2 with (110) faces, 8 layers of cations thick, at its crystal's own lattice, with 5 × (H2O taken up) on each face of the cell", "series": ["A free film of monoclinic (P2₁/c) Hf0.5Zr0.5O2 with (110) faces, 8 layers of cations thick, at its crystal's own lattice, with both faces ended alike. What changes is the ending.", "A free film of a compound in the phase monoclinic (P2₁/c) with (110) faces, 8 layers of cations thick, at its crystal's own lattice, with 5 × (H2O taken up) on each face of the cell. What changes is the compound.", "A free film of Hf0.5Zr0.5O2 with faces that come from the fluorite cube's {110}, 8 layers of cations thick, at its crystal's own lattice, with 5 × (H2O taken up) on each face of the cell. What changes is the phase and its face.", "A free film of monoclinic (P2₁/c) Hf0.5Zr0.5O2 with (110) faces, 8 layers of cations thick, at its crystal's own lattice, with n × (H2O taken up) on each face of the cell. What changes is the number n."], "method": "Plane-wave PAW DFT in VASP 6.6.1, with static nuclei and a 600 eV cutoff, on a neutral periodic film of Zr8Hf8O42H20 with 14 Å of vacuum and a dipole correction. It was cut from the crystal's r²SCAN+rVV10 structure (indexed on a cell of 5.109, 5.208 and 5.269 Å at 90.0°, 99.2° and 90.0°), with a face of 5.269 × 7.295 Å at 96.4°. Hf and Zr fill alternate planes, which cross the film. Energies are on a 2×1 k-mesh that is shifted off Γ. Levels are on a 2×2 one with Γ, which can miss a band's edge, and so are HSE06's energies, as differences from r²SCAN+rVV10's. One-shot HSE06 is HSE06's energy and levels on r²SCAN+rVV10's orbitals, without self-consistency. There is no vibrational energy, substrate or electrode. The learned potential PET-MAD, with an electrostatic term of ours, relaxed 2220 arrangements of a face on 1 cut of the crystal, with the inside held, and then 48 whole films. It also relaxed 1 start made from the forms that like films take at another thickness or strain, in a smaller cell or in a like compound, or from its own with Hf and Zr exchanged. With steps from PET-MAD, r²SCAN+rVV10 relaxed 6 structures, and this is the lowest that keeps the phase. The others ended +0.02, +0.02, +0.03, +0.04 and +0.05 eV from it. No larger cell was searched, and no other phase unless this film or a like one fell into it. Every atom was free, with no symmetry. The other functionals' values are single points on that structure and on its crystal's. By our own marks, a film keeps its phase if at most a twentieth of its middle layers' bonds break, as few are new, and as vectors they lie within 0.42 Å of the crystal's on average. A bond that moves by over 1.2 Å counts as broken.", "known_errors": ["r²SCAN+rVV10's adsorption energies of water, with no vibrations, against 10 heats measured on oxides' powders: 39% off on average (our mark is 25%), and 10 are too large in size; the changes between them are 59% off (mark 50%), and 26 of 33 go the right way. This missed our marks.", "r²SCAN+rVV10's adsorption energies of water and ammonia, with no vibrations, against 6 from thermal desorption off single faces of TiO2 and MgO: 24% off on average (our mark is 25%), and 5 are too large in size; the changes between them are 40% off (mark 50%), and 6 of 6 go the right way. This met our marks.", "r²SCAN+rVV10's surface energies with water, against 7 measured on powders: 62% off on average (our mark is 25%), and 0 are too large in size; the changes between them are 92% off (mark 50%), and 13 of 17 go the right way. This missed our marks.", "The crystals' ionisation energies in HSE06, one-shot or self-consistent, against 9 from photoemission on oxides and GaN: 7% off on average (our mark is 10%), and 3 are too large in size; the changes between them are 71% off (mark 50%), and 24 of 27 go the right way. This missed our marks.", "A search with twice the effort, from another seed, found a lower form, by over 0.02 J/m², in 3 of 34 films with an ending or moved ions that keep their phase. The largest gain was 0.09 J/m², or 8% of their mean surface energy.", "The records give the forms so found, but a film with no such start may have missed as much.", "With hydrogen on the faces, the levels depend on which of several nearly tied arrangements is lowest. In 33 of our first 94 watered films with several forms, those within 0.1 eV of each other differed by over 0.5 eV in the vacuum's step, and by up to 1.9 eV, or 30% of an ionisation energy.", "In PBEsol, Quantum ESPRESSO's energies for each area differ from VASP's by 1.1% on average, in 82 of our bare films.", "On average over the 306 of our bare Hf0.5Zr0.5O2 films that had both, one-shot HSE06 differs from self-consistent HSE06 by 0.2% in the energy for each area, +0.05 eV (+0.6%) in the ionisation energy and +0.13 eV (+2.4%) in the gap."], "doubts": ["Some of these results are doubtful; see the notes after them."], "thickness_at_the_crystal's_density_nm": 1.45, "r²SCAN+rVV10_phase": "Of the 78 bonds that its middle has as cut, it has broken 0, and it has made 0 new. As vectors they lie 0.03 Å from the crystal's. The coordination there is 6.7. So it keeps its phase.", "energies": {"about": "The film's energy over that of its crystal and the gases, for the area of its two faces, so it's their mean. The cell takes up 10 H2O, as free molecules at 0 K.", "surface_energy_J_per_m2": {"r²SCAN+rVV10": -0.907, "r²SCAN": -0.855, "PBEsol": -0.948, "LDA": -1.492, "one-shot HSE06": -0.641}, "the_compound's_usual_phase": "monoclinic (P2₁/c)", "the_film's_energy_over_that_phase's_crystal_and_the_gases_meV_per_cation": {"r²SCAN+rVV10": -269.8, "r²SCAN": -254.6, "PBEsol": -282.3, "LDA": -444.4, "one-shot HSE06": -190.9}, "its_own_crystal's_part_of_that_meV_per_cation": {"r²SCAN+rVV10": 0.4, "r²SCAN": 0.3, "PBEsol": 0.1, "LDA": 0.3, "one-shot HSE06": 0.1}, "coverage": "13.09 × (H2O taken up) per nm²", "energy_of_the_change_from_the_bare_film_eV": {"for": "each (H2O taken up)", "r²SCAN+rVV10": -1.293, "r²SCAN": -1.159, "PBEsol": -1.144, "LDA": -1.493, "one-shot HSE06": -0.994, "methods_agree_on_the_sign": "yes"}}, "r²SCAN+rVV10_stress": {"about": "The film's stress beyond its crystal's, as the mean of its two faces. It's positive where a face would shrink, and x is along the cell's first axis.", "surface_stress_N_per_m": {"xx": 0.04, "yy": -0.32, "xy": 0.33}}, "levels_eV": {"the_top's_vacuum_over_the_bottom's": {"r²SCAN+rVV10": -0.24, "r²SCAN": -0.24, "PBEsol": -0.23, "LDA": -0.22}, "about_the_edges": "Against the vacuum beside each face. The film's own edges are its last filled and first empty levels, wherever in the film they lie. The crystal's edges are those of the bulk, placed by the mean potential at the middle layers' cations, so they leave out surface states and confinement.", "the_film's_own_edges": {"r²SCAN+rVV10": {"top": {"ionisation_energy": 6.63, "electron_affinity": 2.12}, "bottom": {"ionisation_energy": 6.87, "electron_affinity": 2.36}, "gap": 4.51}, "one-shot HSE06": {"top": {"ionisation_energy": 7.37, "electron_affinity": 1.67}, "bottom": {"ionisation_energy": 7.61, "electron_affinity": 1.91}, "gap": 5.7}}, "the_crystal's_edges": {"r²SCAN+rVV10": {"top": {"ionisation_energy": 6.6, "electron_affinity": 2.28}, "bottom": {"ionisation_energy": 6.84, "electron_affinity": 2.52}, "gap": 4.32}, "one-shot HSE06": {"top": {"ionisation_energy": 7.33, "electron_affinity": 1.83}, "bottom": {"ionisation_energy": 7.57, "electron_affinity": 2.07}, "gap": 5.5}}, "change_in_the_crystal's_ionisation_energy_from_the_bare_film_as_the_faces'_mean": {"r²SCAN+rVV10": 0.59, "one-shot HSE06": 0.59, "methods_agree_on_the_sign": "yes"}}, "r²SCAN+rVV10_structure": {"about": "Coordinations are Hoppe's effective ones, with their weighted bond lengths. An anion's charge is Bader's, with its hydrogens'. A face's anions are those down to 1.2 Å under its outer layer of cations.", "space_group_within_0.05_A": "P1", "its_cut_leaves_two_like_faces": true, "the_crystal": {"coordination": 6.7, "bond_A": 2.134, "bader_charge_e": 2.66, "anions": ["4 O on 3 cations at 2.09 Å, -1.31 e", "4 O on 4 cations at 2.20 Å, -1.36 e"]}, "layers_of_cations_from_the_top": {"coordination": [6.6, 6.8, 6.7, 6.8, 6.7, 6.7, 6.8, 6.7], "bond_A": [2.128, 2.135, 2.135, 2.136, 2.135, 2.135, 2.131, 2.127], "bader_charge_e": [2.68, 2.67, 2.67, 2.66, 2.66, 2.67, 2.67, 2.68]}, "spacings_between_them_A": [1.554, 2.076, 1.537, 2.096, 1.536, 2.085, 1.542], "their_changes_from_the_crystal's_percent": [2.7, -1.6, 1.6, -0.7, 1.6, -1.2, 2.0], "each_face's_anions_and_any_foreign_ones_inside": {"top": ["3 O on 3 cations at 2.08 Å, -1.30 e", "2 OH on 1 cation at 2.12 Å, -0.69 e", "1 OH on 2 cations at 2.18 Å, -0.70 e", "1 OH on 3 cations at 2.26 Å, -0.70 e", "2 OH2 on 0 cations, +0.00 e", "1 OH2 on 1 cation at 2.21 Å, -0.01 e"], "bottom": ["3 O on 3 cations at 2.09 Å, -1.30 e", "2 OH on 1 cation at 2.10 Å, -0.69 e", "1 OH on 2 cations at 2.14 Å, -0.68 e", "1 OH on 3 cations at 2.24 Å, -0.69 e", "2 OH2 on 0 cations, +0.00 e", "1 OH2 on 1 cation at 2.28 Å, -0.03 e"]}, "cell_A": [[5.269, 0.0, 0.0], [-0.817, 7.249, 0.0], [0.0, 0.0, 34.8]], "fractional_positions": {"H": "0.1925 0.5767 0.7993; 0.4539 0.6142 0.7785; 0.1948 0.7749 0.7487; 0.8756 0.1539 0.7425; 0.7593 0.4389 0.7406; 0.8291 0.6532 0.7393; 0.2459 0.0472 0.7256; 0.4990 0.1970 0.7212; 0.4978 0.5340 0.7071; 0.6343 0.9675 0.6990; 0.4456 0.8300 0.2879; 0.5478 0.2626 0.2800; 0.4475 0.5849 0.2648; 0.7871 0.7340 0.2588; 0.2244 0.1520 0.2482; 0.7759 0.0700 0.2446; 0.2201 0.6646 0.2404; 0.3639 0.3285 0.2312; 0.0642 0.9000 0.2252; 0.3081 0.9104 0.2007", "O": "0.3113 0.6738 0.7890; 0.6977 0.5565 0.7480; 0.1191 0.8281 0.7260; 0.8067 0.2165 0.7212; 0.3063 0.1816 0.7210; 0.3916 0.5129 0.6837; 0.5651 0.8892 0.6782; 0.9100 0.5313 0.6744; 0.0632 0.0148 0.6571; 0.7372 0.2408 0.6414; 0.2608 0.3459 0.6225; 0.4054 0.7371 0.6181; 0.9035 0.7320 0.6165; 0.4739 0.0357 0.5772; 0.9765 0.0488 0.5754; 0.6312 0.4312 0.5740; 0.1453 0.5322 0.5536; 0.8281 0.7659 0.5363; 0.3422 0.8595 0.5175; 0.9867 0.2463 0.5143; 0.4873 0.2546 0.5129; 0.5569 0.5527 0.4731; 0.0572 0.5626 0.4713; 0.7068 0.9500 0.4694; 0.2212 0.0469 0.4500; 0.9063 0.2814 0.4323; 0.4196 0.3770 0.4130; 0.0665 0.7599 0.4100; 0.5687 0.7710 0.4088; 0.1399 0.0758 0.3692; 0.6388 0.0687 0.3682; 0.7856 0.4683 0.3639; 0.3091 0.5714 0.3449; 0.9976 0.8011 0.3264; 0.1354 0.2773 0.3112; 0.4948 0.9122 0.3089; 0.6511 0.2853 0.3037; 0.7347 0.6077 0.2666; 0.2527 0.5829 0.2623; 0.9030 0.0116 0.2587; 0.3910 0.2036 0.2380; 0.1661 0.8248 0.2089", "Hf": "0.0759 0.2864 0.6746; 0.6271 0.4999 0.6310; 0.1712 0.8022 0.5699; 0.7049 0.0191 0.5260; 0.2518 0.3191 0.4656; 0.7839 0.5324 0.4212; 0.3306 0.8366 0.3628; 0.8762 0.0504 0.3187", "Zr": "0.1669 0.7615 0.6688; 0.7126 0.9733 0.6232; 0.2589 0.2789 0.5649; 0.7919 0.4925 0.5206; 0.3379 0.7920 0.4604; 0.8718 0.0088 0.4166; 0.4138 0.3131 0.3552; 0.9627 0.5228 0.3106"}}, "notes_on_the_results": {"doubts": ["Some of its molecules are on no cation, and can turn at little cost, so its levels and the vacuum's step are those of just one of many nearly tied arrangements."]}, "run_times": ["a crystal's r²SCAN+rVV10 relaxation in VASP, with steps from PET-MAD, 2 runs (12 atoms): 255 to 263 s each on 16 vCPUs (AMD EPYC).", "a search of the faces with the learned potential PET-MAD, 5 runs (48 to 78 atoms): 259 to 2,447 s each on 16 vCPUs (AMD EPYC, Intel Xeon).", "a film's r²SCAN+rVV10 relaxation in VASP, with steps from PET-MAD, 11 runs (48 to 78 atoms): 281 to 2,321 s each on 16 vCPUs (AMD EPYC, Intel Xeon).", "relaxations with the learned potential PET-MAD, 3 runs (48 to 78 atoms): 29 to 72 s each on 8 vCPUs (AMD EPYC).", "a film's single points in VASP, in r²SCAN+rVV10, r²SCAN, PBEsol and the LDA, with Bader's charges by critic2, 2 runs (48 to 78 atoms): 765 to 1,158 s each on 16 vCPUs (AMD EPYC, Intel Xeon).", "a film's one-shot HSE06 single point in VASP, after one in r²SCAN+rVV10, 2 runs (48 to 78 atoms): 810 to 1,486 s each on 16 vCPUs (AMD EPYC).", "a crystal's single points in VASP, in r²SCAN+rVV10, r²SCAN, PBEsol and the LDA, with Bader's charges by critic2 (12 atoms): 167 s on 8 vCPUs (AMD EPYC).", "a crystal's one-shot HSE06 single point in VASP, after one in r²SCAN+rVV10, 3 runs (12 atoms): 180 to 282 s each on 8 vCPUs (AMD EPYC).", "a crystal's single points in VASP, in r²SCAN+rVV10, r²SCAN, PBEsol and the LDA, with Bader's charges by critic2, 2 runs (12 atoms): 261 to 322 s each on 16 vCPUs (AMD EPYC).", "a film's HSE06 single point in VASP, after one in r²SCAN+rVV10 (48 atoms): 5,384 s on 32 vCPUs (AMD EPYC).", "a crystal's HSE06 single point in VASP, after one in r²SCAN+rVV10 (12 atoms): 856 s on 32 vCPUs (AMD EPYC).", "a molecule's r²SCAN+rVV10 relaxation in VASP, and its single points in the other functionals (3 atoms): 457 s on 16 vCPUs (AMD EPYC)."]}